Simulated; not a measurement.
{"formula": "Ca2GeSe3", "space_group": "Immm", "property": "relaxed structure and formation energy", "method": {"name": "r²SCAN+rVV10", "program": "dft", "known_error": "On compounds with a large volume per atom in our tests, it missed measured formation enthalpies by 0.06 eV per atom and volumes by 1.7% on average. Its competing phases and elements may have used any of our builds. Put on one zero, their energies agreed within 0.13 meV per atom in nine of ten, but about one magnetic run in fifty ended in another state."}, "notes": ["A learned potential took the relaxation's first steps, and DFT finished it. No distortion of lower symmetry was looked for, except any that an order of spins or orbitals brings, so the crystal may be unstable against one.", "The hull is built from a list of measured and predicted phases of these elements, in the same method. Most of those were relaxed by a learned potential and then loosely by DFT, which in a few left the potential's cell as it was.", "A label such as Se1 counts that element's sites, in the structure's order.", "The formation energy is relative to fcc Ca, diamond Ge and trigonal Se.", "Our list of phases has no other structure of this formula, so none was compared.", "The gap in r²SCAN+rVV10 is typically 20 to 30% too narrow, by our tests."], "structure": {"cell": {"a": 4.121, "b": 5.812, "c": 12.395}, "sites": [["Ca", "4i", 0, 0, 0.3336], ["Ge", "2a", 0, 0, 0], ["Se", "2d", 0.5, 0, 0.5], ["Se", "4j", 0.5, 0, 0.1613]], "relaxed_in": "r²SCAN+rVV10", "before_relaxation": {"source": "a calculated one from the Alexandria database", "space_group": "Immm", "cell": {"a": 4.163, "b": 5.859, "c": 12.527}, "sites": [["Ca", "4i", 0, 0, 0.3336], ["Ge", "2a", 0, 0, 0], ["Se", "2d", 0.5, 0, 0.5], ["Se", "4j", 0.5, 0, 0.1613]]}}, "values": {"formation_energy_eV_per_atom": -1.571, "energy_above_hull_meV_per_atom": 68, "cohesive_energy_eV_per_atom": 4.34, "band_gap_eV": 1.56, "gap_is_direct": false, "least_direct_gap_eV": 1.64, "density_g_per_cm3": 4.36, "volume_Å3_per_atom": 24.74, "magnetic_order": "none", "dimensions_of_bonding": 3, "is_polar": false, "nearest_neighbours_Å": {"Ge–Se": 2.87, "Ca–Se": 2.91}, "neighbours": {"Ca": "6 Se (2 at 2.91, 2 at 2.92 and 2 at 2.97 Å) [CaSe₆ octahedron]", "Ge": "6 Se (4 at 2.87 and 2 at 2.91 Å) [GeSe₆ octahedron]", "Se1": "2 Ge at 2.91 Å and 4 Ca at 2.92 Å", "Se2": "2 Ge at 2.87 Å and 4 Ca (2 at 2.91 and 2 at 2.97 Å)"}, "lowest_mixture_of_other_formulas": [{"formula": "CaSe", "space_group": "Fm-3m", "share_of_atoms": 0.667, "formation_energy_eV_per_atom": -2.337, "structure_is_from": "the Materials Project"}, {"formula": "GeSe", "space_group": "R-3m", "share_of_atoms": 0.333, "formation_energy_eV_per_atom": -0.242, "structure_is_from": "Alexandria"}], "energy_above_that_mixture_meV_per_atom": 68}, "notes_on_the_results": {"notes": ["Through its 6 Se, Ca shares edges with 7 Ca and 5 Ge, and corners with 4 Ca (Ca–Se–Ca 178 to 180°) and 2 Ge. Through its 6 Se, Ge shares edges with 10 Ca and 2 Ge, and corners with 4 Ca and 2 Ge (Ge–Se–Ge 180°).", "The GeSe in the mixture lies 29 meV per atom below a measured form, which is in space group Pnma (COD 1528768).", "No moments survive from a start with parallel spins.", "The band gap is indirect, from a point near k = (0.11, 0.5, 0.5) to the zone-boundary point k = (0.5, 0.5, 0). The least direct gap lies at the zone-boundary point k = (0.5, 0.5, 0). Here k is in the reciprocal axes of the conventional cell."]}, "run_times": {"relaxation_and_ground_state": ["The learned potential PET-MAD, first guess at the structure, which DFT may not use (6 atoms): 15 s on 4 vCPUs (AMD EPYC).", "r²SCAN+rVV10 single point (6 atoms, 64 k-points, spin-polarised): 11 s on 4 vCPUs (AMD EPYC).", "r²SCAN+rVV10 relaxation (6 atoms, 64 k-points, 6 steps): 11 s on 4 vCPUs (AMD EPYC).", "r²SCAN+rVV10 relaxation (6 atoms, 243 k-points, 5 steps): 8 s on 16 vCPUs (AMD EPYC).", "r²SCAN+rVV10 single point with band energies, 4 runs (6 atoms, 64 k-points): from 9 s (bands at 64 k-points) to 12 s (bands at 68 k-points) on 4 vCPUs (AMD EPYC), summing to 41 s.", "Together these used 7.3 vCPU-minutes."]}}